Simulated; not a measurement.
{"material": "Nb₃Os on c-BN(110)", "family": "contacts to nitride semiconductors", "design": {"semiconductor": "c-BN", "face": "(110)", "contact": "Nb3Os"}, "name": "Nb₃Os on c-BN(110)", "semiconductor": "c-BN", "semiconductor_face": "(110)", "contact": "Nb3Os", "contact_structure": "relaxed from COD 1523064", "contact_space_group": "Pm-3n", "spin": "none, so any magnetic order is left out", "terminating_element": null, "segregated_element": null, "method": "Periodic cells of alternating semiconductor and contact, each with two interfaces and its own orientation of the contact, which takes the strain. The learned potential PET-MAD chose each cell's endings and arrangement. Our DFT code then relaxed all but the semiconductor's middle in r²SCAN (PAW, 480 eV). A barrier joins r²SCAN's Fermi level to the bulk's HSE06 band edges through the electrostatic potential in that middle, with spin–orbit coupling in the valence edge. It and the interface energy are means of the cell's two interfaces. The interface energy is against the bulk semiconductor and the strained contact, whose strain energy is the learned potential's, at the chemical potentials given, which are in the middle of any range that is left free, and against the pure element for any added atoms. That with no reservoir has each cell at the potentials that favour it least, of those that the two crystals allow. A relaxation has settled once its forces are under 0.12 eV/Å and the next step promises under 0.03 eV, or once they are under 0.35 eV/Å and two steps have gained under 0.03 eV.", "check_against_measurements": {"summary": "This method failed its comparison with measurements on such contacts. Against published electron barriers of 13 contacts on GaN and AlN, it was 1.16 eV off (root mean square), though studies of n-type and p-type layers differ by more than that among themselves. Within one study, the difference between two contacts was 1.00 eV off, which is worse than the 0.42 eV of predicting none. AlGaN₂, BN, most compounds and interface energies are unchecked. That comparison came before the search was made to favour stoichiometric faces, and a rerun of most of its cases was still worse than predicting none. The calculated gaps of GaN and AlN are 3.15 and 5.61 eV, against a measured 3.43 (Liu et al., MRS Proceedings) and 6.02 (Physical Review B 82, 075208, 2010). So these values are this method's, and aren't known to be a real contact's.", "properties": {}}, "notes": ["with one cell, the barrier is that of the arrangement found, and another search could give a different one", "every interface is clean and at 0 K; the search lets the outer 3 to 4 Å of each crystal mix, which for a reactive metal can take up most or all of the contact, as that may be only 11 Å thick", "the search is short and can miss the lowest arrangement, and the barriers have no image lowering or band bending", "the k-mesh is shifted to leave out the zone's centre, so states at a band's very edge aren't sampled; a negative barrier means that the Fermi level lies in the band, and its size is rough", "VASP supplied the band edges' small steps from the k-mesh to the true extrema, and the spin–orbit shift", "in choosing the cells, any more or less N than a stoichiometric face has was priced at whichever end of the semiconductor's range of chemical potentials favours it least"], "electron_barrier_eV": 2.97, "hole_barrier_eV": 2.81, "hse06_band_gap_eV": 5.78, "interface_energy_J_per_m2": 3.78, "interface_energy_with_no_reservoir_J_per_m2": 3.96, "values_are": "means over the cells", "cells_without_a_result": 0, "barrier_standard_error_eV": 0.27, "barrier_standard_error_is": "from the 0.27 eV by which such a contact's cells usually scatter", "chemical_potentials_against_the_elements_eV": {"B": -1.32, "N": -1.32, "Nb": -0.2, "Os": -0.61}, "cells": [{"contact_face": "(110)", "contact_strains_percent": [-0.7, -0.7], "area_angstrom2": 36.9, "formula": "B59N59Nb22Os6", "electron_barrier_eV": 2.97, "hole_barrier_eV": 2.81, "interface_energy_J_per_m2": 3.78, "k_mesh": [6, 4, 1], "largest_force_eV_per_angstrom": 0.207, "relaxation_settled": true, "thickest_mixed_layer_angstrom": 0.0, "contact_atoms": 28, "contact_atoms_over_3.6_angstrom_from_the_semiconductors": 16, "structure_from_the_learned_potential": {"lattice_angstrom": [[5.11, 0.0, 0.0], [0.0, 7.227, 0.0], [-0.046, -2.077, 32.299]], "species": ["Nb", "Nb", "Os", "Os", "Nb", "Nb", "Nb", "Nb", "N", "N", "N", "N", "B", "B", "B", "B", "N", "B", "B", "N", "B", "B", "N", "N", "N", "N", "N", "N", "B", "B", "B", "B", "B", "B", "B", "N", "B", "N", "N", "N", "B", "N", "B", "N", "B", "N", "B", "N", "N", "N", "N", "N", "B", "B", "B", "B", "N", "N", "N", "N", "B", "B", "B", "B", "N", "N", "N", "N", "B", "B", "B", "B", "N", "N", "N", "N", "B", "B", "B", "B", "N", "N", "N", "N", "B", "B", "B", "B", "N", "N", "N", "N", "B", "B", "B", "B", "B", "N", "N", "B", "N", "N", "B", "B", "N", "B", "B", "B", "N", "N", "N", "B", "B", "N", "N", "B", "B", "B", "N", "N", "B", "B", "N", "N", "B", "N", "Nb", "Nb", "Nb", "Nb", "Nb", "Nb", "Os", "Os", "Nb", "Nb", "Nb", "Nb", "Nb", "Nb", "Os", "Os", "Nb", "Nb", "Nb", "Nb"], "cartesian_positions_angstrom": [[3.842, 3.611, -13.766], [1.288, 5.514, -13.734], [3.838, 6.436, -12.89], [1.285, 2.658, -12.871], [3.843, 1.847, -11.715], [1.288, 0.07, -11.671], [0.006, 4.525, -11.234], [2.553, 4.514, -11.23], [5.096, 2.697, -9.627], [2.562, 2.697, -9.627], [2.532, 6.256, -9.592], [0.018, 6.259, -9.596], [1.274, 1.907, -9.546], [3.833, 5.476, -9.484], [1.274, 5.44, -9.436], [3.829, 1.889, -9.425], [1.274, 0.886, -8.369], [2.546, -0.011, -8.342], [0.003, -0.016, -8.336], [3.829, 0.864, -8.325], [2.565, 3.6, -8.27], [-0.007, 3.611, -8.275], [3.83, 4.5, -8.267], [1.282, 4.47, -8.249], [2.545, 6.328, -7.033], [2.555, 2.684, -7.025], [-0.01, 2.687, -7.033], [-0.0, 6.319, -7.026], [1.275, 1.795, -7.025], [3.827, 1.784, -7.0], [3.827, 5.421, -7.001], [1.275, 5.413, -6.991], [2.551, -0.013, -5.746], [-0.002, -0.007, -5.745], [-0.002, 3.604, -5.74], [1.279, 0.889, -5.755], [2.555, 3.605, -5.739], [3.822, 0.887, -5.741], [1.275, 4.507, -5.738], [3.832, 4.512, -5.74], [1.278, 1.803, -4.471], [-0.001, 6.317, -4.47], [1.278, 5.414, -4.464], [2.556, 2.698, -4.474], [3.835, 1.802, -4.464], [5.11, 2.701, -4.472], [3.833, 5.414, -4.464], [2.554, 6.318, -4.472], [3.832, 4.517, -3.194], [3.832, 0.903, -3.194], [1.278, 4.517, -3.194], [1.278, 0.903, -3.194], [0.0, 0.0, -3.194], [0.0, 3.613, -3.194], [2.555, 0.0, -3.194], [2.555, 3.613, -3.194], [0.0, 6.323, -1.916], [0.0, 2.71, -1.916], [2.555, 6.323, -1.916], [2.555, 2.71, -1.916], [1.278, 1.807, -1.916], [1.278, 5.42, -1.916], [3.832, 1.807, -1.916], [3.832, 5.42, -1.916], [1.278, 0.903, -0.639], [1.278, 4.517, -0.639], [3.832, 0.903, -0.639], [3.832, 4.517, -0.639], [2.555, 3.613, -0.639], [2.555, 7.227, -0.639], [5.11, 3.613, -0.639], [5.11, 7.227, -0.639], [2.555, 2.71, 0.639], [2.555, 6.323, 0.639], [0.0, 2.71, 0.639], [0.0, 6.323, 0.639], [3.832, 5.42, 0.639], [3.832, 1.807, 0.639], [1.278, 5.42, 0.639], [1.278, 1.807, 0.639], [3.832, 4.517, 1.916], [3.832, 0.903, 1.916], [1.278, 4.517, 1.916], [1.278, 0.903, 1.916], [0.0, 0.0, 1.916], [0.0, 3.613, 1.916], [2.555, 0.0, 1.916], [2.555, 3.613, 1.916], [0.0, 6.323, 3.194], [0.0, 2.71, 3.194], [2.555, 6.323, 3.194], [2.555, 2.71, 3.194], [1.278, 1.807, 3.194], [1.278, 5.42, 3.194], [3.832, 1.807, 3.194], [3.832, 5.42, 3.194], [2.55, -0.001, 4.458], [3.831, 0.903, 4.471], [1.276, 0.906, 4.466], [0.004, -0.002, 4.466], [1.277, 4.505, 4.48], [3.833, 4.502, 4.479], [2.554, 3.613, 4.468], [5.114, 3.607, 4.463], [2.548, 6.297, 5.727], [3.828, 5.42, 5.73], [3.837, 1.818, 5.725], [1.268, 5.41, 5.733], [5.107, 6.305, 5.741], [5.108, 2.715, 5.742], [2.556, 2.709, 5.771], [1.278, 1.802, 5.763], [2.532, 0.015, 6.971], [1.291, 0.893, 6.991], [3.83, 0.883, 6.983], [0.032, 0.015, 7.002], [2.545, 3.632, 7.019], [5.105, 3.588, 7.046], [3.81, 4.505, 7.073], [1.269, 4.484, 7.085], [3.825, 1.764, 8.172], [1.269, 5.538, 8.234], [2.523, 6.384, 8.26], [-0.004, 6.344, 8.26], [3.811, 5.559, 8.268], [5.001, 2.665, 8.259], [1.503, 1.615, 9.114], [3.613, 3.452, 9.602], [2.517, 6.073, 10.407], [5.097, 6.091, 10.406], [1.186, 3.382, 11.292], [3.794, 1.563, 11.31], [1.254, 0.708, 12.133], [3.775, 4.305, 12.248], [3.8, 7.009, 13.113], [1.247, 5.197, 13.121], [5.069, 2.477, 14.006], [2.509, 2.478, 13.99], [3.795, 5.19, 14.955], [1.242, 6.991, 14.963], [1.238, 4.284, 15.842], [3.795, 0.67, 15.841], [3.791, 3.378, 16.734], [1.239, 1.583, 16.742], [5.074, 6.087, 17.73], [2.518, 6.086, 17.73]]}, "structure_relaxed_in_r2scan": {"lattice_angstrom": [[5.11, 0.0, 0.0], [0.0, 7.227, 0.0], [-0.012, -2.127, 32.246]], "species": ["Nb", "Nb", "Os", "Os", "Nb", "Nb", "Nb", "Nb", "N", "N", "N", "N", "B", "B", "B", "B", "N", "B", "B", "N", "B", "B", "N", "N", "N", "N", "N", "N", "B", "B", "B", "B", "B", "B", "B", "N", "B", "N", "N", "N", "B", "N", "B", "N", "B", "N", "B", "N", "N", "N", "N", "N", "B", "B", "B", "B", "N", "N", "N", "N", "B", "B", "B", "B", "N", "N", "N", "N", "B", "B", "B", "B", "N", "N", "N", "N", "B", "B", "B", "B", "N", "N", "N", "N", "B", "B", "B", "B", "N", "N", "N", "N", "B", "B", "B", "B", "B", "N", "N", "B", "N", "N", "B", "B", "N", "B", "B", "B", "N", "N", "N", "B", "B", "N", "N", "B", "B", "B", "N", "N", "B", "B", "N", "N", "B", "N", "Nb", "Nb", "Nb", "Nb", "Nb", "Nb", "Os", "Os", "Nb", "Nb", "Nb", "Nb", "Nb", "Nb", "Os", "Os", "Nb", "Nb", "Nb", "Nb"], "cartesian_positions_angstrom": [[3.837, 3.624, -13.728], [1.281, 5.521, -13.693], [3.838, 6.409, -12.861], [1.282, 2.696, -12.826], [3.834, 1.879, -11.684], [1.283, 0.106, -11.634], [0.009, 4.536, -11.209], [2.548, 4.535, -11.208], [5.092, 2.741, -9.62], [2.571, 2.739, -9.621], [2.528, 6.276, -9.604], [0.026, 6.277, -9.605], [1.276, 1.883, -9.666], [3.833, 5.516, -9.469], [1.277, 5.467, -9.423], [3.832, 1.926, -9.421], [1.278, 0.913, -8.353], [2.538, 0.016, -8.341], [0.015, 0.019, -8.342], [3.83, 0.893, -8.32], [2.561, 3.626, -8.303], [-0.007, 3.63, -8.303], [3.83, 4.532, -8.269], [1.279, 4.5, -8.248], [2.554, 6.328, -7.029], [2.557, 2.703, -7.03], [-0.005, 2.706, -7.032], [-0.001, 6.332, -7.03], [1.275, 1.806, -7.045], [3.832, 1.806, -7.01], [3.832, 5.428, -7.0], [1.275, 5.425, -6.996], [2.552, -0.002, -5.751], [0.002, 0.003, -5.753], [0.002, 3.611, -5.746], [1.279, 0.903, -5.756], [2.555, 3.608, -5.744], [3.829, 0.9, -5.748], [1.28, 4.514, -5.735], [3.832, 4.514, -5.733], [1.278, 1.805, -4.475], [0.004, 6.326, -4.471], [1.277, 5.418, -4.466], [2.558, 2.705, -4.468], [3.836, 1.804, -4.47], [5.111, 2.709, -4.471], [3.835, 5.422, -4.466], [2.554, 6.322, -4.468], [3.832, 4.517, -3.194], [3.832, 0.903, -3.194], [1.278, 4.517, -3.194], [1.278, 0.903, -3.194], [0.0, 0.0, -3.194], [0.0, 3.613, -3.194], [2.555, 0.0, -3.194], [2.555, 3.613, -3.194], [0.0, 6.323, -1.916], [0.0, 2.71, -1.916], [2.555, 6.323, -1.916], [2.555, 2.71, -1.916], [1.278, 1.807, -1.916], [1.278, 5.42, -1.916], [3.832, 1.807, -1.916], [3.832, 5.42, -1.916], [1.278, 0.903, -0.639], [1.278, 4.517, -0.639], [3.832, 0.903, -0.639], [3.832, 4.517, -0.639], [2.555, 3.613, -0.639], [2.555, 7.227, -0.639], [5.11, 3.613, -0.639], [5.11, 7.227, -0.639], [2.555, 2.71, 0.639], [2.555, 6.323, 0.639], [0.0, 2.71, 0.639], [0.0, 6.323, 0.639], [3.832, 5.42, 0.639], [3.832, 1.807, 0.639], [1.278, 5.42, 0.639], [1.278, 1.807, 0.639], [3.832, 4.517, 1.916], [3.832, 0.903, 1.916], [1.278, 4.517, 1.916], [1.278, 0.903, 1.916], [0.0, 0.0, 1.916], [0.0, 3.613, 1.916], [2.555, 0.0, 1.916], [2.555, 3.613, 1.916], [0.0, 6.323, 3.194], [0.0, 2.71, 3.194], [2.555, 6.323, 3.194], [2.555, 2.71, 3.194], [1.278, 1.807, 3.194], [1.278, 5.42, 3.194], [3.832, 1.807, 3.194], [3.832, 5.42, 3.194], [2.555, -0.002, 4.467], [3.834, 0.904, 4.469], [1.284, 0.907, 4.466], [0.007, 0.001, 4.468], [1.279, 4.511, 4.474], [3.836, 4.512, 4.473], [2.558, 3.616, 4.471], [5.113, 3.608, 4.473], [2.555, 6.306, 5.736], [3.831, 5.426, 5.74], [3.837, 1.817, 5.736], [1.274, 5.418, 5.74], [5.109, 6.316, 5.743], [5.111, 2.715, 5.744], [2.559, 2.717, 5.765], [1.28, 1.81, 5.77], [2.534, 0.027, 6.99], [1.294, 0.896, 6.985], [3.828, 0.892, 7.0], [0.032, 0.032, 7.017], [2.555, 3.642, 7.005], [5.112, 3.594, 7.044], [3.821, 4.511, 7.06], [1.276, 4.486, 7.079], [3.829, 1.781, 8.201], [1.271, 5.519, 8.231], [2.521, 6.378, 8.252], [0.007, 6.348, 8.251], [3.816, 5.563, 8.284], [4.993, 2.695, 8.262], [1.486, 1.602, 9.111], [3.625, 3.513, 9.598], [2.525, 6.103, 10.409], [5.099, 6.119, 10.4], [1.23, 3.366, 11.191], [3.83, 1.588, 11.314], [1.289, 0.686, 12.124], [3.819, 4.298, 12.212], [3.819, 7.002, 13.108], [1.284, 5.16, 13.064], [5.108, 2.478, 14.001], [2.551, 2.472, 14.003], [3.822, 5.183, 14.925], [1.279, 6.98, 14.921], [1.274, 4.279, 15.836], [3.827, 0.661, 15.824], [3.829, 3.396, 16.75], [1.268, 1.551, 16.741], [5.096, 6.073, 17.685], [2.553, 6.069, 17.693]]}}], "notes_on_the_results": {"notes": ["the search could add or remove atoms at the chemical potentials given, as if from a reservoir, and the interface energy includes what that gained; had the two crystals been their only source, with pure elements left over, the same cells would give 3.96 J/m², or less if those elements reacted in turn"]}, "run_times": ["structure search with the learned potential PET-MAD (146 atoms): 847 s on 16 vCPUs (Intel Xeon).", "r²SCAN relaxation in our DFT code (146 atoms): 378 s on 16 vCPUs (Intel Xeon).", "r²SCAN single point in our DFT code (146 atoms): 469 s on 16 vCPUs (Intel Xeon)."]}